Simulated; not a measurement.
{"formula": "Sr5Mg24", "space_group": "I-43m", "property": "plasma frequency and Fermi velocity", "method": {"name": "r²SCAN", "program": "The DFT code and BoltzTraP2 26.3.1", "known_error": "In our tests on 28 metals, its plasma frequencies missed the measured ones by 13% in the median and were mostly too high, most of all in the magnets Fe and FeSn, at 1.7 and 2.6 times the measured."}, "notes": ["BoltzTraP2 interpolated the bands from 1330 irreducible k-points. The sums over the Fermi surface are at 300 K, without spin–orbit coupling. The plasma frequency is Drude's, unscreened. All electrons are taken to have one mean free path λ, which isn't calculated. Correlations that make electrons heavier are left out."], "structure": {"cell": {"a": 11.659}, "sites": [["Sr", "2a", 0, 0, 0], ["Sr", "8c", 0.1864, 0.1864, 0.1864], ["Mg", "24g", 0.0917, 0.0917, 0.7151], ["Mg", "24g", 0.1405, 0.1405, 0.4695]], "relaxed_in": "r²SCAN", "starting_structure": "a calculated one from the Alexandria database"}, "values": {"plasma_frequency_eV": 3.14, "rms_fermi_velocity_1e5_m_per_s": 4.04, "resistivity_times_mean_free_path_1e-16_ohm_m2": 21.8}, "ground_state": {"method": "r²SCAN", "program": "dft", "energy_above_hull_meV_per_atom": 70, "magnetic_order": "none"}, "notes_on_the_results": {"notes": ["On their own k-mesh, these sums have 0.63 states per eV and atom at the Fermi level."]}, "run_times": {"this_property": ["r²SCAN single point with band energies, 14 runs (29 atoms, 4×4×4 k-mesh): from 23 s (bands at 20 k-points) to 12 min (bands at 665 k-points) on 16 vCPUs (Intel Xeon), summing to 48 min.", "BoltzTraP2, band interpolation and Boltzmann transport, 7 runs (29 atoms): from 3 s (16 bands, 10 irreducible k-points) to 41 s (19 bands, 1,330 irreducible k-points) on 4 vCPUs (AMD EPYC), summing to 70 s.", "Together these used 13 vCPU-hours."]}}